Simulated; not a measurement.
{"formula": "Pd4CuAl", "space_group": "Cmmm", "property": "optical response and colour of a metal", "method": {"name": "r²SCAN", "program": "dft", "known_error": "In our tests on 21 metals, its reflectance near 633 nm missed the measured one by 4 percentage points in the median, but by 19 to 28 in copper, TiN and AuAl₂, and in an earlier test by 38 in VN."}, "notes": ["The spectrum is that of independent particles, without local fields or spin–orbit coupling. The free electrons' damping isn't calculated, but taken as 0.1 eV. The transitions between bands are smeared by 0.1 eV, and their lifetimes, which would smooth peaks and dips, are left out.", "A reflectance is a flat surface's at normal incidence, and the colour is that of its mirror reflection in daylight. They and ε are means over polarisations. The film is free-standing and has that mean ε, and the sunlight is AM1.5G. The sphere is far smaller than the wavelength, and a value for a range is a mean over photon energy.", "The lowest plasmon is taken as the first energy at which ε₁ rises through zero with an ε₂ under 2, or under 5 if that zero is sharp."], "caution": "The crystal's structure or ground state is in some doubt; see the notes after the results.", "structure": {"cell": {"a": 4.051, "b": 10.289, "c": 4.034}, "sites": [["Pd", "4i", 0, 0.3459, 0], ["Pd", "4j", 0, 0.154, 0.5], ["Cu", "2a", 0, 0, 0], ["Al", "2c", 0.5, 0, 0.5]], "relaxed_in": "r²SCAN", "starting_structure": "a guess, made by putting other elements into another crystal's structure, and relaxing or resizing it with learned potentials"}, "values": {"unscreened_plasma_energy_of_free_electrons_eV": 5.92, "least_unscreened_plasma_energy_over_polarisations_eV": 5.31, "polarisation_of_plasmon_and_onset": "along a", "lowest_plasmon_eV": null, "interband_onset_eV": null, "reflectance_percent": {"450 nm": 53, "550 nm": 59, "633 nm": 64, "650 nm": 64}, "permittivity_at_633_nm": {"ε1": -9.1, "ε2": 16}, "interband_ε2": {"0.5 eV": 46, "0.75 eV": 30, "1 eV": 32, "1.25 eV": 27, "1.5 eV": 21, "2 eV": 15, "3 eV": 9.7, "5 eV": 5.2}, "plasmonic_quality_−ε1/ε2_at_633_nm": 0.58, "colour_CIELAB": {"L*": 81, "a*": 2, "b*": 6, "C*": 6}, "sunlight_absorbed_by_an_opaque_piece_percent": 34, "daylight_through_a_10_nm_film_percent": 30, "width_of_hyperbolic_range_eV": 0.0, "absorption_of_a_small_sphere_in_water_um2_per_um3": {"400 to 700 nm": 21, "700 to 1350 nm": 4.8}, "mean_interband_ε2_from_800_to_2500_nm": 29}, "ground_state": {"method": "r²SCAN", "program": "dft", "energy_above_hull_meV_per_atom": 0, "magnetic_order": "none"}, "notes_on_the_results": {"notes": ["The free electrons' plasma energy is 5.92 eV (6.5 along a, 5.9 along b and 5.3 along c). The plasmon is given for light polarised along a, where the crystal conducts best. That polarisation's ε₁ first rises through zero at 6.63 eV, but with an ε₂ of 3.8 that is too damped to count as a plasmon. With such a loss a zero counts only if its width is under a fifth of its energy, and this one's width is more than that energy. That polarisation has no plasmon up to 24 eV.", "For light polarised along a, the ε₂ of the transitions between bands is already over 1 at 0.3 eV, the lowest energy that is looked at, so no onset is given.", "The absorption of a small sphere of it in water has no strong, clear peak between 0.5 and 5 eV, but rises to 75 μm² per μm³ by 5 eV. The sphere's plasmon needs ε₁ near −3.5 and a small ε₂.", "From 5.15 eV to 5.43 eV, ε₁ is negative for one polarisation and positive for another, and that is the widest of several such stretches. But to count as hyperbolic it has to be larger in size than ε₂ in both, and no such range is 0.05 eV wide. Within that stretch it comes nearest at 5.28 eV, where ε is −0.37 + 5.2i along a, −0.88 + 5.3i along b and 0.11 + 5.1i along c.", "The remaining notes are on the crystal's structure and ground state.", "Learned potentials relaxed some other structures of this formula and put them higher, and DFT didn't calculate them, so one may still be lower."]}, "run_times": {"this_property": ["r²SCAN single point with independent-particle optics (6 atoms, 864 k-points, 432-point k-mesh for the optics, 96 bands, k·p interpolation between the k-points): 79 s on 4 vCPUs (AMD EPYC)."]}}